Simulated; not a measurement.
{"formula": "Y6SnSb2Te3", "space_group": "C2/m", "property": "relaxed structure and formation energy", "method": {"name": "r²SCAN+rVV10", "program": "dft"}, "notes": ["A learned potential took the relaxation's first steps, and DFT finished it. No distortion of lower symmetry was looked for, except any that an order of spins or orbitals brings, so the crystal may be unstable against one.", "The values with spin–orbit coupling rest on a further run, with no atom moved. All the others leave it out.", "The hull is built from a list of measured and predicted phases of these elements, in the same method. Most of those were relaxed by a learned potential and then loosely by DFT, which in a few left the potential's cell as it was.", "In our tests the cohesive energies of 22 transition metals missed by 0.4 eV per atom on average, and a compound carries its elements' errors in proportion.", "The states at the Fermi level are averaged over about 0.1 eV.", "A label such as Y1 counts that element's sites, in the structure's order.", "Our list of phases has no other structure of this formula, so none was compared."], "values": {"formation_energy_eV_per_atom": -1.461, "energy_above_hull_meV_per_atom": 6, "cohesive_energy_eV_per_atom": 5.01, "band_gap_eV": 0.0, "states_at_fermi_level_per_eV_per_atom": 0.32, "unenhanced_sommerfeld_coefficient_mJ_per_K2_per_mol_of_atoms": 0.75, "density_g_per_cm3": 6.0, "volume_Å3_per_atom": 29.48, "magnetic_order": "none", "formation_energy_with_spin_orbit_eV_per_atom": -1.457, "band_gap_with_spin_orbit_eV": 0.0, "states_at_fermi_level_with_spin_orbit_per_eV_per_atom": 0.32, "dimensions_of_bonding": 3, "is_polar": false, "nearest_neighbours_Å": {"Y–Sn": 3.01, "Y–Sb": 3.04, "Y–Te": 3.13}, "neighbours": {"Y1": "1 Sn at 3.01 Å, 2 Sb at 3.05 Å and 3 Te (2 at 3.14 and 1 at 3.15 Å)", "Y2": "3 Sb at 3.04 Å and 3 Te (2 at 3.13 and 1 at 3.14 Å)", "Y3": "2 Sn at 3.02 Å, 1 Sb at 3.06 Å and 3 Te (1 at 3.15 and 2 at 3.16 Å)", "Sn": "6 Y (2 at 3.01 and 4 at 3.02 Å) [octahedron]", "Sb": "6 Y (3 at 3.04, 2 at 3.05 and 1 at 3.06 Å) [octahedron]", "Te1 and Te2": "6 Y at 3.13 to 3.16 Å [TeY₆ octahedron]"}, "lowest_mixture_of_other_formulas": [{"formula": "Y3Sb2Te", "space_group": "Immm", "share_of_atoms": 0.5, "formation_energy_eV_per_atom": -1.506, "structure_is_from": "OQMD"}, {"formula": "Y3SnTe2", "space_group": "C2/c", "share_of_atoms": 0.5, "formation_energy_eV_per_atom": -1.426, "structure_is_from": "Alexandria"}], "energy_above_that_mixture_meV_per_atom": 6}, "structure": {"cell": {"a": 19.051, "b": 4.368, "c": 8.737, "beta": 103.35}, "sites": [["Y", "4i", 0.1623, 0, 0.0879], ["Y", "4i", 0.1691, 0, 0.577], ["Y", "4i", 0.4983, 0, 0.76], ["Sn", "2a", 0, 0, 0], ["Sb", "4i", 0.3331, 0, 0.6662], ["Te", "2c", 0, 0, 0.5], ["Te", "4i", 0.3321, 0, 0.1669]], "relaxed_in": "r²SCAN+rVV10", "before_relaxation": {"source": "a calculated one from the Alexandria database", "space_group": "C2/m", "cell": {"a": 19.152, "b": 4.393, "c": 8.782, "beta": 103.35}, "sites": [["Y", "4i", 0.1623, 0, 0.0875], ["Y", "4i", 0.169, 0, 0.5767], ["Y", "4i", 0.4983, 0, 0.7596], ["Sn", "2a", 0, 0, 0], ["Sb", "4i", 0.3332, 0, 0.6665], ["Te", "2c", 0, 0, 0.5], ["Te", "4i", 0.332, 0, 0.1671]]}}, "notes_on_the_results": {"notes": ["Through its 3 Te, each Y shares edges with 3 Y, and corners with 9 Y (Y–Te–Y 87 to 180°). That count leaves out Sn and Sb.", "The formation energy is relative to hcp Y (ferromagnetic in r²SCAN+rVV10, unlike the real metal; the moments lower that metal by about 40 meV per Y atom), grey Sn, rhombohedral Sb and trigonal Te.", "No lower state came from starting with parallel spins."], "on_the_method": {"known_error": "On compounds with a large volume per atom in our tests, it missed measured formation enthalpies by 0.06 eV per atom and volumes by 1.7% on average. Its competing phases and elements may have used any of our builds. Put on one zero, their energies agreed within 0.13 meV per atom in nine of ten, but about one magnetic run in fifty ended in another state."}}, "run_times": {"relaxation_and_ground_state": ["The learned potential PET-MAD, first guess at the structure, which DFT may not use (12 atoms): 10 s on 4 vCPUs (Intel Xeon).", "r²SCAN+rVV10 single point (12 atoms, 36 k-points, spin-polarised): 16 s on 4 vCPUs (AMD EPYC).", "r²SCAN+rVV10 single point, 4 runs (12 atoms): from 8 s (96 k-points, light settings) to 16 s (288 k-points) on 16 vCPUs (AMD EPYC), summing to 48 s.", "r²SCAN+rVV10 relaxation (12 atoms, 120 k-points, 5 steps): 15 s on 16 vCPUs (AMD EPYC).", "r²SCAN+rVV10 single point with band energies (12 atoms, 135 k-points, bands at 196 k-points): 28 s on 16 vCPUs (AMD EPYC).", "r²SCAN+rVV10 single point with density of states (12 atoms, 80 k-points, 640-point k-mesh for the density of states): 20 s on 16 vCPUs (AMD EPYC).", "r²SCAN+rVV10+SOC single point with density of states (12 atoms, 80 k-points, 640-point k-mesh for the density of states): 77 s on 16 vCPUs (AMD EPYC).", "Together these used 52 vCPU-minutes."]}}